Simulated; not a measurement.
{"formula": "NbAs", "space_group": "I4_1md", "property": "lattice thermal conductivity", "of": {"temperature_K": 600}, "method": {"name": "the phonons' Boltzmann equation with three-phonon, four-phonon and isotope scattering but none by electrons, and wave-like tunnelling between branches, on forces from r²SCAN", "program": "Our DFT code, phono3py 4.13 and FourPhonon 1.3, with our own scripts for the force constants", "known_error": "In our test of r²SCAN near 300 K on 44 crystals that are bonded in three dimensions, it lay typically 13% above single crystals' measured values and 50% above polycrystals', and one in ten was off by a factor of 2. None of those was a metal or a magnet, or held hydrogen."}, "notes": ["The conductivity is a mean over directions, for the perfect lattice as it is at 0 K, whether or not that survives to this temperature.", "The force constants were fitted to the forces in 128 randomly displaced supercells, without the long-range forces of Born charges, which need a gap.", "In r²SCAN the crystal has no gap, or one of under 0.1 eV. Heat that electrons carry, which is most of a good metal's, is left out, and so is their scattering of phonons. In our test, InAs, InSb and black phosphorus, whose calculated gaps are under 0.1 eV, came within 13% of their measured conductivities. Cu, TiC and θ-TaN came within 15% of the lattice's part in published calculations that have that scattering, but W was 4 times as high. Al was about 2 to 3.5 times as high as published even without it.", "The strongest bonds set the cubic forces' share, which says little of a loosely held atom.", "The carriers' medians are weighted by the heat that each mode carries, and that of the free path needn't be the product of the other two. These medians follow whichever modes still carry the heat, so more scattering can raise them.", "Branches are counted from the lowest at each wavevector.", "The phonons' mesh has 3,610 wavevectors, and a listed mode's share of the heat is that of all its equivalent wavevectors together. The modes nearest Γ also stand for the longer waves that the mesh misses, so their shares, and those of the lowest frequencies, depend on the mesh.", "Tunnelling between branches is in the conductivity, and is left out of the shares of the heat and of the medians. Tunnelling isn't calculated again for any figure in grains, with one isotope or without four-phonon scattering.", "The grains' walls are taken to scatter every phonon.", "The heat capacity and the diffusivity too are the vibrations' alone.", "The supercells' electrons are smeared by 0.2 eV, which weakens any anomaly that comes from the Fermi surface.", "Wavevectors q are in the reciprocal axes of the conventional cell."], "caution": "The crystal's structure or ground state is in some doubt; see the notes after the results.", "structure": {"cell": {"a": 3.458, "c": 11.763}, "sites": [["Nb", "4a", 0, 0, 0], ["As", "4a", 0, 0, 0.4178]], "relaxed_in": "r²SCAN", "starting_structure": "a measured one from the Crystallography Open Database"}, "values": {"conductivity_W_per_m_K": 22, "conductivity_by_axis_W_per_m_K": {"a": 27, "b": 27, "c": 14}, "isotopically_pure_conductivity_W_per_m_K": 22, "conductivity_in_100_nm_grains_W_per_m_K": 15, "lattice_thermal_diffusivity_mm2_per_s": 9.7, "isochoric_heat_capacity_MJ_per_m3_K": 2.31, "heat_carriers": {"median_free_path_nm": 29, "median_speed_km_per_s": 3.0, "median_lifetime_ps": 11, "percent_of_heat_capacity_that_carries_half_the_heat": 6.5}, "frequency_below_which_heat_is_carried_cm-1": {"50%": 129, "90%": 206}, "percent_of_heat_by_frequency_cm-1": {"0 to 25": 4, "25 to 50": 12, "50 to 75": 10, "75 to 100": 11, "100 to 125": 11, "125 to 150": 13, "150 to 175": 14, "175 to 200": 12, "200 to 225": 8, "225 to 250": 4, "over 250": 1}, "percent_of_heat_by_branch": {"1": 22, "2": 16, "3": 26, "4": 9, "5": 10, "6": 10, "7 to 12": 7}, "modes_that_carry_the_most_heat": [{"branch": 3, "at": "q = (1/19, 0, 0)", "equivalent_wavevectors": 4, "frequency_cm-1": 31, "speed_km_per_s": 6.1, "lifetime_ps": 140, "percent_of_heat": 2.7}, {"branch": 3, "at": "q = (1/19, 0, 1/5)", "equivalent_wavevectors": 8, "frequency_cm-1": 45, "speed_km_per_s": 5.9, "lifetime_ps": 52, "percent_of_heat": 1.8}, {"branch": 1, "at": "q = (1/19, 0, 1/5)", "equivalent_wavevectors": 8, "frequency_cm-1": 24, "speed_km_per_s": 3.1, "lifetime_ps": 170, "percent_of_heat": 1.6}, {"branch": 3, "at": "q = (0, 0, 1/5)", "equivalent_wavevectors": 2, "frequency_cm-1": 31, "speed_km_per_s": 5.5, "lifetime_ps": 180, "percent_of_heat": 1.6}, {"branch": 1, "at": "q = (1/19, 1/19, 0)", "equivalent_wavevectors": 4, "frequency_cm-1": 23, "speed_km_per_s": 3.2, "lifetime_ps": 150, "percent_of_heat": 0.7}, {"branch": 3, "at": "q = (2/19, 0, 1/5)", "equivalent_wavevectors": 8, "frequency_cm-1": 70, "speed_km_per_s": 5.8, "lifetime_ps": 29, "percent_of_heat": 0.7}, {"branch": 1, "at": "q = (2/19, 1/19, 1/5)", "equivalent_wavevectors": 16, "frequency_cm-1": 42, "speed_km_per_s": 3.2, "lifetime_ps": 48, "percent_of_heat": 0.7}, {"branch": 3, "at": "q = (2/19, 1/19, 1/5)", "equivalent_wavevectors": 16, "frequency_cm-1": 81, "speed_km_per_s": 6.2, "lifetime_ps": 12, "percent_of_heat": 0.7}], "heat_capacity_weighted_anharmonic_linewidth_percent_of_frequency": 0.44, "cubic_forces_at_classical_thermal_displacements_percent_of_harmonic": 18, "four_phonon_percent_of_heat_carrying_phonons_scattering": 14, "tunnelling_percent_of_conductivity": 1}, "ground_state": {"method": "r²SCAN", "program": "our DFT code", "energy_above_hull_meV_per_atom": 0, "magnetic_order": "none"}, "notes_on_the_results": {"notes": ["The conductivity would be 21% higher without four-phonon scattering, and 3% lower in the relaxation-time approximation.", "Our own correction for the longest sound waves, which phono3py's mesh samples poorly, gives 5% of the conductivity.", "A separate calculation of its harmonic spectrum, by frozen waves, found no imaginary mode at its own wavevectors.", "The remaining notes are on the crystal's structure and ground state.", "Only estimates put some other structures of this formula higher, so one may still be lower. They rest partly on a stored DFT result in ABINIT's r²SCAN, shifted by a fit to the scale of our DFT code's r²SCAN, and partly on a structure that a learned potential relaxed, and DFT didn't.", "The ground state's bands, in r²SCAN, touch or overlap only slightly, and that functional can close a real gap."]}, "run_times": {"this_property": ["Drawing of randomly displaced supercells: 1 s on 4 vCPUs (AMD EPYC).", "Our DFT code, r²SCAN single point, 108 runs: from 10 s (20 atoms, 56 k-points) to 71 s (32 atoms, 100 k-points) on 16 vCPUs, summing to 40 min.", "Our DFT code, r²SCAN single point, 24 runs: from 24 s (16 atoms, 60 k-points) to 71 s (16 atoms, 4×4×4 k-mesh) on 4 vCPUs (AMD EPYC), summing to 19 min.", "phono3py and FourPhonon, phonon Boltzmann transport with three-phonon scattering and randomly sampled four-phonon processes, after a fit of force constants to given forces (4 atoms, 3,610 three-phonon q-points): 2.3 min on 16 vCPUs (Intel Xeon).", "Together these used 13 vCPU-hours."]}}